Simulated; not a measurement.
{"formula": "CrTeCl", "space_group": "P3m1", "property": "altermagnetism and spin splitting", "method": {"name": "r²SCAN+rVV10", "program": "dft", "known_error": "Its classing of a given order agreed with a second analysis for all 137 antiferromagnets in our tests, so it is as sure as the calculated order and structure."}, "notes": ["The values leave out spin–orbit coupling.", "The remaining notes are on the crystal's structure and ground state.", "Without a U, the gap in r²SCAN+rVV10 of a compound with moments on an open d shell can be several times too narrow.", "With spin–orbit coupling a gap in r²SCAN+rVV10 is usually too narrow, so it needn't be nearer the real one than the gap without.", "r²SCAN+rVV10 can choose the wrong magnetic order, or give one to a crystal that really has none."], "structure": {"cell": {"a": 3.694, "c": 12.424}, "sites": [["Cr", "1a", 0, 0, 0], ["Cr", "1b", "1/3", "2/3", 0.458], ["Te", "1a", 0, 0, 0.5865], ["Te", "1c", "2/3", "1/3", 0.8713], ["Cl", "1b", "1/3", "2/3", 0.1092], ["Cl", "1c", "2/3", "1/3", 0.3486]], "relaxed_in": "r²SCAN+rVV10", "starting_structure": "a calculated one from the Alexandria database"}, "values": {"is_altermagnet": false, "largest_spin_moment_within_a_sphere_μB": 3.09}, "ground_state": {"method": "r²SCAN+rVV10", "program": "dft", "energy_above_hull_meV_per_atom": 14, "magnetic_order": "antiferromagnetic"}, "notes_on_the_results": {"notes": ["In the calculated order, spins are parallel out to 6.40 Å, and opposed in all of the Cr1–Cr2 pairs at 7.06 Å and in none at 7.11 Å. An element's sites are numbered as they come in the structure. The real crystal's pattern can be another.", "It isn't an altermagnet, since a translation takes one spin's atoms to the other's, which makes the two spins' bands the same at every k-point. None of the orders that were searched is one.", "The remaining notes are on the crystal's structure and ground state.", "The crystal's relaxation began in space group Cm with 6 atoms in the primitive cell, and ended within 0.03 Å of the higher symmetry of space group P3m1."]}}